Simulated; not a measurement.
{"formula": "Ca3PbTe4", "space_group": "Cmmm", "property": "effective masses", "method": {"name": "r²SCAN+rVV10 without spin–orbit coupling or phonons, as the bare bands' conductivity masses, averaged over each edge's carriers at 300 K", "program": "The DFT code and BoltzTraP2 26.3.1", "known_error": "Without spin–orbit coupling, masses in compounds of Tl, Pb, Bi, Po or At can be far off, and in our tests on two lead chalcogenides were about four times the measured ones or more."}, "notes": ["A carrier's mass is the harmonic mean over directions.", "The distance to the next band is the least at one k-point, among the states within 0.1 eV of the edge.", "Spin–orbit coupling on its heavy atoms can change the masses markedly.", "Coordinates of k are in the reciprocal axes of the conventional cell.", "The remaining notes are on the crystal's structure and ground state.", "The gap in r²SCAN+rVV10 is typically 20 to 30% too narrow, by our tests.", "With spin–orbit coupling a gap in r²SCAN+rVV10 is usually too narrow, so it needn't be nearer the real one than the gap without."], "caution": "Some of these results are doubtful; see the notes after them.", "values": {"electron_mass_mₑ": 0.42, "electron_masses_by_direction_mₑ": {"along c": 0.32, "along a": 0.35, "along b": 0.81}, "electron_density_of_states_mass_mₑ": 0.64, "effective_density_of_conduction_states_at_300_K_per_cm3": 1.3e+19, "conduction_bottom_at": "Γ", "distance_to_the_next_conduction_band_eV": 0.01, "hole_mass_mₑ": 1.2, "hole_masses_by_direction_mₑ": {"along a": 0.58, "along c": 1.2, "along b": 20}, "hole_density_of_states_mass_mₑ": 2.8, "effective_density_of_valence_states_at_300_K_per_cm3": 1.2e+20, "valence_top_at": "near k = (0.5, 0, 0)", "distance_to_the_next_valence_band_eV": 0.03}, "structure": {"cell": {"a": 9.059, "b": 12.796, "c": 4.516}, "sites": [["Ca", "2a", 0, 0, 0], ["Ca", "4f", 0.25, 0.25, 0.5], ["Pb", "2b", 0.5, 0, 0], ["Te", "4h", 0.2447, 0, 0.5], ["Te", "4i", 0, 0.2476, 0]], "relaxed_in": "r²SCAN+rVV10", "starting_structure": "a calculated one from the Alexandria database"}, "ground_state": {"method": "r²SCAN+rVV10", "program": "dft", "energy_above_hull_meV_per_atom": 16, "magnetic_order": "none"}, "notes_on_the_results": {"notes": ["With spin–orbit coupling the conduction bottom is at the zone-boundary point k = (0.5, 0.5, 0), so the electrons' masses may differ from these.", "With spin–orbit coupling the valence top is at Γ, so the holes' masses may differ from these."]}, "run_times": {"this_property": ["r²SCAN+rVV10 single point with band energies, 2 runs (8 atoms, 32 k-points): 9 s (bands at 1 k-point) and 15 s (bands at 48 k-points) on 4 vCPUs (Intel Xeon).", "r²SCAN+rVV10 single point with band energies, 5 runs (8 atoms, 32 k-points): from 12 s (bands at 253 k-points) to 23 s (bands at 320 k-points) on 16 vCPUs (Intel Xeon), summing to 83 s.", "BoltzTraP2, band interpolation and Boltzmann transport (8 atoms, 5 bands, 789 irreducible k-points): 25 s on 4 vCPUs (AMD EPYC).", "Together these used 25 vCPU-minutes."]}}